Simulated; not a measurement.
{"formula": "ZrS2", "space_group": "P-3m1", "property": "a calculation that gave no result", "of": {"calculation": "a search for hops in a learned potential", "settings": {"ion": "S", "by": "interstitial"}}, "method": {"name": "a search for hops in a learned potential, for the crystal as relaxed in r²SCAN+rVV10", "program": "UPET 0.3.1, and the DFT code"}, "notes": ["The remaining notes are on the crystal's structure and ground state.", "The gap in r²SCAN+rVV10 is typically 20 to 30% too narrow, by our tests."], "structure": {"cell": {"a": 3.674, "c": 5.86}, "sites": [["Zr", "1a", 0, 0, 0], ["S", "2d", "1/3", "2/3", 0.2462]], "relaxed_in": "r²SCAN+rVV10", "starting_structure": "a calculated one from the Materials Project"}, "ground_state": {"method": "r²SCAN+rVV10", "program": "dft", "energy_above_hull_meV_per_atom": 0, "magnetic_order": "none"}, "notes_on_the_results": {"notes": ["No barrier is given for interstitial S, since the search in the learned potential failed to reach the saddle of a hop that may decide the barrier, and a second search, in PET-OMat, gave no sound path either. So DFT had no sound path to calculate. The search ran in the learned potential PET-MAD, in a supercell of 54 atoms that repeats every 11.0 Å, with the crystal's lattice held. The interstitial and its saddles were then relaxed again in a cell of 324 atoms (19.1 Å), whose energies are given. The potential has no notion of charge. The interstitial can rest in several forms. Form A is a pair of S atoms 2.05 Å apart that share one S site. Form B, which is 0.55 eV higher, is at (0.13, 0.25, 0.40), with 1 Zr at 2.45 Å and 1 S at 2.00 Å. Energies are counted from the interstitial's lowest form. The interstitial's lowest hops are one from form B to form B, of 1.40 Å along a, with its saddle at 0.55 eV; one from form A to form B, in which 2 atoms move together, by 1.08 and 0.85 Å, at 0.56 eV; one from form A to form B, in which 3 atoms move together, by 3.33, 1.61 and 1.08 Å, at 0.65 eV in the smaller cell; one from form A to form A, in which 3 atoms move together, by 1.63, 1.08 and 1.08 Å, at 0.66 eV; one from form A to form A, in which 3 atoms move together, by 3.19, 1.08 and 1.08 Å, at 0.67 eV. A saddle that is given only for the smaller cell couldn't be followed into the larger. Of 40 candidate hops, 5 were followed to a saddle. As the potential relaxes them, without DFT, the hops that it followed to a saddle cross the crystal in the ab plane at 0.56 eV, which is at best an upper limit. That figure doesn't count as a value. Halfway along, and roughly relaxed by the potential in the smaller cell, one hop whose saddle wasn't reached lies at 0.15 eV. The search broke down there, so that is no result. Every barrier, place, length and energy here, but the perfect crystal's, comes from structures that the learned potential relaxed and DFT didn't. Fixed settings of the search for hops, unless a run says otherwise: BFGS relaxes the defect's forms to 0.015 eV/Å or for 150 steps, whichever comes first. A band starts with 5 to 9 images between its ends, and has springs of 1 eV/Å² and the improved tangent. FIRE moves it to 0.3 eV/Å or for 25 steps, and then, with its top image climbing and looser limits for the others, to 0.04 eV/Å or for 80 steps. A band that passes a resting place is split there. A top image that hasn't settled is then moved on its own, by BFGS. A hop is given up if its ends relax to other places, if over 0.12 eV/Å is left on its top image, or if an atom jumps over 2.2 Å between images. In a larger cell BFGS relaxes each form and saddle to 0.01 eV/Å or for 110 steps, with a saddle kept from moving along its band. Any band still running 120 minutes into the search is stopped, and so is any relaxation at 180 minutes. Within one search, any second potential only recalculates the energies, with no atom moved, and its figures aren't given here."]}, "run_times": {"this_calculation": ["The learned potential PET-MAD, relaxations and nudged elastic bands for an interstitial's hops (55 atoms, at least 5 paths, minima and saddles relaxed again with 325 atoms): 22 min on 16 vCPUs (Intel Xeon).", "The learned potential PET-OMat, relaxations and nudged elastic bands for an interstitial's hops (55 atoms, at least 5 paths, minima and saddles relaxed again with 325 atoms): 20 min on 16 vCPUs (Intel Xeon).", "Together these used 11 vCPU-hours."]}}